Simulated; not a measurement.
{"formula": "Pb2Np3S8", "space_group": "C2/m", "property": "effective masses", "method": {"name": "r²SCAN+rVV10 without spin–orbit coupling or phonons, as the bare bands' conductivity masses, averaged over each edge's carriers at 300 K", "program": "The DFT code and BoltzTraP2 26.3.1", "known_error": "We have no test on magnets or on bands as narrow as its electrons', whose masses depend strongly on the functional, and whose real carriers often hop as small polarons."}, "notes": ["A carrier's mass is the harmonic mean over directions.", "The distance to the next band is the least at one k-point, among the states within 0.1 eV of the edge.", "The masses are averaged over magnetic domains.", "The moments are held in their order, which a real crystal may have lost at 300 K. Another order, even of nearly the same energy, can halve or double a heavy mass.", "Values are capped at 50 mₑ. A heavier mass is only rough, and the interpolation's noise can make it far too light.", "In reality an actinide's 5f bands are much changed by spin–orbit coupling and by correlation, which are left out, so the figures for any edge that is made of them are only a rough guide.", "The remaining notes are on the crystal's structure and ground state.", "A partly filled 5f shell has several states in r²SCAN, and a calculation can end in one that is up to 0.1 eV per atom above the lowest, with another gap and another ranking of the magnetic orders.", "The ground state's moments on neptunium are the spins alone, without the orbital moments that spin–orbit coupling brings. The real moments on neptunium, and their order, may be quite different, or they may vanish.", "r²SCAN puts the filled 5f levels of neptunium too high and the empty ones too low, so the real gap may be much wider than r²SCAN's.", "r²SCAN+rVV10 can choose the wrong magnetic order, or give one to a crystal that really has none."], "caution": "Some of these results are doubtful; see the notes after them.", "values": {"electron_mass_mₑ": 14, "electron_masses_by_direction_mₑ": {"along c": 8.3, "along b": 13, "normal to the bc plane": "over 50"}, "electron_density_of_states_mass_mₑ": 11, "effective_density_of_conduction_states_at_300_K_per_cm3": 8.8e+20, "distance_to_the_next_conduction_band_of_its_spin_eV": 0.0, "hole_mass_mₑ": 2.8, "hole_masses_by_direction_mₑ": {"at 3° from the normal to the bc plane": 1.4, "along b": 4.8, "at 3° from c": 6.9}, "hole_density_of_states_mass_mₑ": 3.4, "effective_density_of_valence_states_at_300_K_per_cm3": 1.6e+20, "distance_to_the_next_valence_band_of_its_spin_eV": 0.07}, "structure": {"cell": {"a": 14.085, "b": 8.028, "c": 6.882, "beta": 109.22}, "sites": [["Pb", "4i", 0.2691, 0, 0.841], ["Np", "2a", 0, 0, 0], ["Np", "4h", 0, 0.2582, 0.5], ["S", "4i", 0.1071, 0, 0.4088], ["S", "4i", 0.3846, 0, 0.5536], ["S", "8j", 0.1139, 0.2294, 0.9004]], "relaxed_in": "r²SCAN+rVV10", "starting_structure": "a calculated one from the Alexandria database"}, "ground_state": {"method": "r²SCAN+rVV10", "program": "dft", "energy_above_hull_meV_per_atom": 95, "magnetic_order": "antiferromagnetic"}, "notes_on_the_results": {"notes": ["Electrons: 8.34 mₑ along c, 12.8 along b and 60 normal to the bc plane, with a harmonic mean of 14.0. Their density-of-states mass, with all bands and valleys, is 10.7 mₑ. At the edge's own wavevector, the next band of its spin lies 0.08 eV higher. Among the states within 0.1 eV of the edge, that vertical distance falls to zero.", "The gap of these bands, 0.89 eV, is well under HSE06's, 1.93, so their edges may be other states than the real ones, or have other shapes.", "The magnetic cell is twice as large as the crystal's primitive cell. That folds the bands, so the next band can be the same one, brought from another wavevector."]}, "run_times": {"this_property": ["r²SCAN+rVV10 single point with band energies, 6 runs (26 atoms, 72 k-points, spin-polarised): from 12 min (bands at 38 k-points) to 43 min (bands at 279 k-points) on 32 vCPUs (Intel Xeon), summing to 2.1 h.", "r²SCAN+rVV10 single point with band energies (26 atoms, 72 k-points, bands at 279 k-points, spin-polarised): 14 min on 16 vCPUs (Intel Xeon).", "r²SCAN+rVV10 single point with band energies, with its SCF unconverged (26 atoms, 72 k-points, bands at 279 k-points, spin-polarised): 5.4 min on 16 vCPUs (AMD EPYC).", "BoltzTraP2, band interpolation and Boltzmann transport (26 atoms, 26 bands, 546 irreducible k-points): 12 s on 4 vCPUs (AMD EPYC).", "Together these used 73 vCPU-hours."]}}